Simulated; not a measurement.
{"formula": "ZnGa2Se4", "space_group": "I-4", "property": "point defect", "of": {"defect": "Ga vacancy", "site": ["Ga", "2b", 0, 0, 0.5]}, "method": {"name": "HSE06 supercell at one k-point, with the atoms held where r²SCAN left them after a search in PBEsol, and corrected for its size", "program": "VASP 6.6.1, with our DFT code for the band gap and the permittivities, and pydefect 0.10.1 for the correction", "known_error": "This sort of defect wasn't checked systematically, but donors' levels deeper than 0.1 eV were 0.3 eV from measured ones on average, and anion vacancies' 0.5 eV; it binds localised holes less deeply than our study in r²SCAN, by up to 2 eV in the widest gaps."}, "notes": ["The remaining notes are on the crystal's structure and ground state.", "The gap in r²SCAN is typically 20 to 30% too narrow, by our tests."], "caution": "Some of these results are doubtful; see the notes after them.", "structure": {"cell": {"a": 5.569, "c": 10.929}, "sites": [["Zn", "2a", 0, 0, 0], ["Ga", "2b", 0, 0, 0.5], ["Ga", "2c", 0, 0.5, 0.25], ["Se", "8g", 0.2362, 0.257, 0.6322]], "relaxed_in": "r²SCAN", "starting_structure": "a calculated one from the Materials Project"}, "values": {"host_band_gap_eV": 2.52, "stable_charges": [3, 2, 1, -1, -2, -3], "further_charges_may_be_stable": true, "transition_levels": [{"charges": "+3/+2", "above_valence_band_eV": 0.22, "below_conduction_band_eV": 2.29}, {"charges": "+2/+1", "above_valence_band_eV": 0.51, "below_conduction_band_eV": 2.01}, {"charges": "+1/-1", "above_valence_band_eV": 1.06, "below_conduction_band_eV": 1.46}, {"charges": "-1/-2", "above_valence_band_eV": 1.32, "below_conduction_band_eV": 1.19}, {"charges": "-2/-3", "above_valence_band_eV": 1.7, "below_conduction_band_eV": 0.82}]}, "ground_state": {"method": "r²SCAN", "program": "our DFT code", "energy_above_hull_meV_per_atom": 0, "magnetic_order": "none"}, "notes_on_the_results": {"notes": ["Charges from +3 to −3 were calculated, in a supercell of 56 atoms whose images lie 11.1 Å apart. There, at one mean-value k-point, away from Γ, VASP relaxed 40 defect structures with PBEsol, and then, with r²SCAN, the best at each charge that the defect held. A relaxation stops, often at its first step in the second functional, once it is predicted to gain under 4 meV more in the first or 8 meV in the second, and that gain is counted. One that runs out of steps may have up to 50 meV left. The size correction (after Kumagai and Oba) uses a static permittivity of 9.6 to 10.1 by axis. Of two sites it is on the one that is lowest at a charge of −3, by 0.10 eV in PBEsol. Its other charges were started only there, and on another site its levels may differ.", "VASP then ran HSE06 on eight of the defect's structures and on the perfect cell, with the atoms held. Those are the states that were stable in r²SCAN or might become so, and the hybrid hasn't tested any other charge. The valence-band top is the perfect cell's highest level, moved by r²SCAN's step from its k-point to the true top, and the gap of 2.5 eV is HSE06's by our DFT code.", "As the Fermi level rises through the gap, the defect's charge seems to go from +3 to +2, then +1, then −1, then −2, then −3. (+3/+2) lies 0.22 eV above the valence-band top and 2.29 eV below the conduction-band bottom. (+2/+1) lies 0.51 eV above the valence-band top and 2.01 eV below the conduction-band bottom. (+1/−1) lies 1.06 eV above the valence-band top and 1.46 eV below the conduction-band bottom. It takes more than one electron at once (negative U), and there the charge 0 lies 0.14 eV higher. (−1/−2) lies 1.32 eV above the valence-band top and 1.19 eV below the conduction-band bottom. (−2/−3) lies 1.70 eV above the valence-band top and 0.82 eV below the conduction-band bottom.", "Counting from the valence-band top, the study from r²SCAN's energies, in the same gap, has (+3/+2) at 0.10 eV; (+2/+1) at 0.55 eV; (+1/−1) at 0.77 eV; (−1/−2) unsettled at 1.21 eV; (−2/−3) at 1.85 eV. That study's energy at a charge of −2 isn't plain r²SCAN's, whose self-interaction tends to spread a carrier. The trapped hole's energy is taken from its orbital, as calculated in the same structure without that carrier.", "At a charge of −3, its 4 nearest Se (at first 2.42 Å away) move about 0.1 Å inwards. At a charge of −2, with one unpaired electron and 77% of the atoms' spin on two Se, its 4 nearest Se (at first 2.42 Å away) move by up to 0.4 Å inwards. At a charge of −1, with two unpaired electrons and 81% of the atoms' spin on four Se, its 4 nearest Se (at first 2.42 Å away) move by up to 0.4 Å inwards. At a charge of +1, one Se atom nearby moves 2.0 Å towards the site, and then has 2 Se at 2.38 Å. At a charge of +2, with one unpaired electron and 86% of the atoms' spin on four Se, one Se atom nearby moves 2.6 Å, into the empty site, and then has 3 Se at 2.45 to 2.55 Å.", "With self-interaction taken out, the study in r²SCAN traps a hole 1.85 eV from the valence-band top, at a charge of −2. Methods can differ by half an eV or more on such a carrier, even on one structure.", "At a charge of −1 or above, the vacancy's holes can bond the anions around it in many ways. So further starting structures brought those anions together, or moved one towards the empty site. The most promising new structures, if any, were also relaxed in r²SCAN, and count where it finds them clearly lower. A still lower one isn't ruled out. That near the valence-band top, and at so high a charge, (+3/+2) may not lie in the gap at all, given the error of the correction for the cell's size.", "Each charge's spin was chosen at a k-point that splits degenerate levels, and in PBEsol unless another came close there, so a higher one may be the true one. At a charge of +2 it has in effect become Se on Ga's site beside a vacancy of Se. No barrier to that change was calculated, so a plain vacancy may persist, with other levels. Only the nearest neighbours are listed, so longer bonds may be left out.", "The study in r²SCAN has these doubts, which the hybrid hasn't tested. With the Fermi level at the conduction-band bottom, Zn on Ga's site and a distant vacancy of Zn together cost 1.5 eV less, so there this vacancy may turn into such a pair. A separate search, for the crystal's neutral vacancies, which our DFT code relaxed from a learned potential's guesses, found this defect lower, with a formation energy at the valence-band top of 1.66 eV at a charge of 0, though perhaps on another site. So a stable charge or a level may be missing or wrong here.", "HSE06 often makes so wide a gap too narrow, by a few tenths of an eV or, in the widest, by over 2 eV, so levels may lie further from one edge or both than is given, and one just inside the true gap may be missed."]}, "run_times": {"this_property": ["Our DFT code, r²SCAN single point (7 atoms, 4×4×4 k-mesh): 7 s on 4 vCPUs (AMD EPYC).", "Our DFT code, HSE06 single point with band energies (7 atoms, 4×4×4 k-mesh, bands at 2 k-points): 37 s on 16 vCPUs (AMD EPYC).", "Our DFT code, r²SCAN single point with band energies (7 atoms, 128 k-points, bands at 4 k-points): 13 s on 4 vCPUs (AMD EPYC).", "Our DFT code, r²SCAN DFPT Γ-point phonons, permittivity and Born charges with their ground state (7 atoms, 5×5×5 k-mesh, further k-points of its own for the field's response): 41 s on 16 vCPUs (AMD EPYC).", "pydefect, finite-size charge corrections, 58 runs: 2 to 5 s each on 4 vCPUs, summing to 2.3 min.", "Its runs, timed or not, include those on the perfect crystal, and the semilocal search for the defect's structures."]}}